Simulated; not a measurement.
{"formula": "FeGa2(PO4)3", "space_group": "C2", "property": "piezoelectric response", "method": {"name": "r²SCAN+U (U = 2.5 eV on Fe), from the Berry phases and stresses of strained cells, the Born charges and the vibrations at Γ, at 0 K, with those charges from Berry phases, and with the electronic permittivity in HSE06, in its magnetic order", "program": "dft", "known_error": "In our tests of r²SCAN on three crystals like wurtzite, d₃₃ was 2 to 20% from the measured one, and a soft crystal's coefficients, or those whose electrons' and atoms' parts largely cancel, can be much further off; none of those tests was on a magnet."}, "notes": ["Perturbation theory here doesn't take r²SCAN with spin, so the electronic permittivity, on which k² and g rest in part, is HSE06's. In our tests HSE06's electronic permittivity was 5% below the measured one in MnO, and 7 to 25% below PBEsol+U's in four oxides.", "The coefficients are the independent ones of one domain, in Voigt's notation, with x along a and y in the plane of a and b. e is for a held strain, and d for a free crystal. Both change sign in the inverted crystal.", "The remaining notes are on the crystal's structure and ground state.", "In our tests on oxides, the gap in r²SCAN with a U missed measured ones by 0.5 eV on average, and was about as often too wide as too narrow.", "r²SCAN+U can choose the wrong magnetic order, or give one to a crystal that really has none."], "structure": {"cell": {"a": 8.647, "b": 4.902, "c": 11.158, "beta": 90.45}, "sites": [["Fe", "2a", 0, -0.0052, 0], ["Ga", "4c", 0.2304, 0.3174, 0.6643], ["P", "2b", 0, 0.0014, 0.5], ["P", "4c", 0.2273, 0.3177, 0.1705], ["O", "4c", 0.0491, 0.1829, 0.6058], ["O", "4c", 0.0701, 0.2051, 0.13], ["O", "4c", 0.1328, 0.816, 0.4596], ["O", "4c", 0.1599, 0.7906, 0.9345], ["O", "4c", 0.2081, 0.6635, 0.7203], ["O", "4c", 0.2055, 0.6178, 0.2061]], "relaxed_in": "r²SCAN+U (U = 2.5 eV on Fe)", "starting_structure": "a calculated one from the Materials Project"}, "values": {"largest_longitudinal_e_C_per_m2": 0.25, "largest_longitudinal_d_pC_per_N": 5.7, "largest_shear_d_pC_per_N": 10.3, "size_of_hydrostatic_d_pC_per_N": 0.8, "largest_longitudinal_g_mV_m_per_N": 109, "largest_thickness_coupling_k2_percent": 2.1, "largest_shear_thickness_coupling_k2_percent": 3.9, "largest_clamped_film_e31f_C_per_m2": 0.28, "largest_harvesting_figure_GPa": 1.5, "e_C_per_m2": {"e14": 0.1, "e16": -0.17, "e21": -0.17, "e22": 0.25, "e23": -0.01, "e25": -0.04, "e34": 0.03, "e36": -0.02}, "d_pC_per_N": {"d14": 1.7, "d16": -8.8, "d21": -5.0, "d22": 5.7, "d23": 0.0, "d25": 0.1, "d34": 1.0, "d36": -0.7}, "elastic_constants_GPa": {"C11": 56.1, "C12": 18.3, "C13": 23.6, "C22": 59.9, "C23": 18.8, "C33": 91.8, "C44": 29.4, "C55": 31.2, "C66": 18.6, "C15": 4.2, "C25": -3.1, "C35": -1.5, "C46": -5.3}}, "ground_state": {"method": "r²SCAN+U", "program": "dft", "energy_above_hull_meV_per_atom": 6, "magnetic_order": "antiferromagnetic"}, "notes_on_the_results": {"notes": ["The longitudinal e is largest in size along b, at +0.25 C/m². Of that, −0.21 comes from the electrons with the atoms held, and +0.46 from the atoms' shifts, to which the vibration at 363 cm⁻¹ (55% O, 17% Fe, 16% Ga and 11% P, by kinetic energy) gives +0.28.", "A plate's most nearly longitudinal thickness vibration has a coupling k² of up to 2.1%, with the plate's normal along b. Along it, the static permittivity with the cell held is 5.7, and the stiffness against stretching is 60 GPa. A shear thickness vibration's k² is up to 3.9%, with the normal along (x, y, z) = (0.54, 0.84, 0.08). Its motion is along (x, y, z) = (0.86, −0.51, 0.00), with an e of 0.20 C/m² in size and a stiffness at zero field of 20.3 GPa. The static permittivity along that normal is 5.7.", "In a film that its substrate holds in the plane, the transverse coefficient e₃₁,f, which is the charge on its faces for a stretch in the plane, is up to 0.28 C/m² in size, with the film's normal along (x, y, z) = (0.88, 0.48, 0.00). With that normal, e₃₁,f is +0.28 C/m² for a stretch along (x, y, z) = (−0.45, 0.84, 0.31), against +0.04 for one across that. Of the +0.28, −0.36 comes from the electrons with the atoms held, and +0.64 from the atoms' shifts. The harvesting figure e₃₁,f²/ε is up to 1.5 GPa, with the normal along (x, y, z) = (0.88, 0.48, 0.00), where the film's relative permittivity is 5.9.", "In size, the largest longitudinal d is 5.7 pC/N, along b. The largest voltage coefficient g of a plate with electrodes on its faces, which is d over the free crystal's permittivity, both along its normal, is 109 mV m/N, along b. The largest shear coefficient of any cut is 10.3 pC/N in size, with the field along (x, y, z) = (0.51, 0.86, 0.00), and the shear in a plane that contains the field. The hydrostatic coefficient, which is the polarisation that an equal pressure on all sides gives, is 0.8 pC/N in size. For a field along the polar axis, in whichever sense gives the larger result, the least of the three principal strain coefficients is −5.0 pC/N.", "For comparison, the crystal was relaxed again and calculated wholly in PBEsol, with a U of 3.5 eV on Fe. Its volume there is 1.2% larger. Its gap on the k-mesh is then 2.65 eV. That gives a largest longitudinal e of 0.24 C/m² and d of 5.8 pC/N. That relaxation, and any run in PBEsol with phonons or Berry phases, count in this record's times, but not in its values."]}, "run_times": {"this_property": ["r²SCAN+U finite-difference Γ-point phonons with their ground state (36 atoms, 25 k-points, spin-polarised): 18 min on 16 vCPUs (Intel Xeon).", "r²SCAN+U single point with Berry-phase polarisation, 64 runs (36 atoms, 75 k-points, spin-polarised): 18 s to 2.7 min each on 16 vCPUs, summing to 84 min.", "HSE06 single point (36 atoms, 6 k-points, spin-polarised): 60 s on 16 vCPUs (Intel Xeon).", "HSE06 DFPT permittivity and Born charges with their ground state (36 atoms, 6 k-points, further k-points of its own for the field's response, spin-polarised): 5.2 min on 32 vCPUs (Intel Xeon).", "PBEsol+U single point, 2 runs (36 atoms, spin-polarised): 10 s (25 k-points) and 31 s (96 k-points) on 16 vCPUs (AMD EPYC).", "PBEsol+U relaxation (36 atoms, 25 k-points, spin-polarised, 6 steps): 19 s on 16 vCPUs (AMD EPYC).", "PBEsol+U single point with band energies, 2 runs (36 atoms, 96 k-points, spin-polarised): 71 s (bands at 52 k-points) and 75 s (bands at 74 k-points) on 16 vCPUs (AMD EPYC).", "PBEsol+U DFPT Γ-point phonons, permittivity and Born charges with their ground state (36 atoms, 36 k-points, further k-points of its own for the field's response, spin-polarised): 7.2 min on 16 vCPUs (Intel Xeon).", "PBEsol+U single point with Berry-phase polarisation, 9 runs (36 atoms, 75 k-points, spin-polarised): 11 to 49 s each on 16 vCPUs, summing to 4.0 min.", "Together these used 34 vCPU-hours."]}}